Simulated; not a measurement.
{"conductor": "TiSi2 (C54)", "space_group": "Fddd (70)", "shape": "a free-standing wire along [100]", "atoms_in_the_bare_cut's_repeat": "Ti2Si4", "nominal_diameter_nm_at_r²SCAN's_lattice": 0.47, "series": ["The wires of TiSi2 (C54) along [100]"], "about": "The ballistic conductance counts the channels that are open along the current, with the atoms at rest. It's the most that this perfect periodic structure could pass, with ideal contacts, and isn't a resistivity: a real line conducts far less once it's longer than a mean free path, and roughness can scatter its surface's states most.", "method": "Plane-wave PAW DFT in VASP, in r²SCAN, PBEsol and RPBE, at 450 eV, with the datasets Si and Ti_pv, about 11 Å of vacuum and no dipole correction. The structure is r²SCAN's, and in PBEsol and RPBE it's scaled evenly to that method's own bulk volume, without being relaxed again. The self-consistent run, which gives the work function, has a Gaussian smearing of 0.06 eV, and k-points that span 60 Å or more. In its fixed potential we took the bands and their slopes at 56 k-points in r²SCAN, on a mesh that is 4 times as fine near the Fermi level. Our own script then continued each level linearly across its cell of that mesh, found the chemical potential at 300 K, and averaged the number of open channels over the electrons' energies. The bulk's values are calculated likewise, along the same direction. The nominal diameter and cross-section are those of a cylinder that holds the conductor's atoms at the bulk's mean volume for an atom. The excess energy is at 0 K, over as much of the bulk crystal as its atoms make. 1 fΩ m² is 10⁻¹⁵ Ω m², and one quantum is 77.5 µS.", "structure_found_by": "Of the round cuts of about this diameter through the crystal, we took the one that breaks the fewest bonds for its girth and keeps near the formula, by a count of bonds and not by DFT. It keeps r²SCAN's bulk lattice along its axis, in the shortest repeat. PBEsol relaxed all its atoms, both as cut and from a shaken start with no symmetry. The shaken one ended no lower, to within 4 meV, so r²SCAN then relaxed the other. Longer repeats and other packings weren't searched, so it needn't be the lowest form, and a real wire might reconstruct or break up. r²SCAN's relaxation has 0.1 eV of smearing, and k-points that span 40 Å or more. With those it also tried a start with parallel moments and one with mixed signs. The cell is 0.026 eV lower with moments, so it was relaxed again with them. r²SCAN's final run at that structure had a largest moment of 0.59 μB and a conductance along [100] of 0.664 per fΩ m². It started from the relaxation's moments on the atoms, which needn't restart the relaxation's state. Another start ended 20 meV lower, with a largest moment of 1.08 μB and a conductance along [100] of 0.364 per fΩ m². On k-points that span 150 Å, a new start gained 24.5 meV at best. We then relaxed it once more, from that other start, with those k-points and the final run's smearing, and with each stage taking the last one's density. It then lay 113 meV below the first of those two states. The results are all at this last structure, where the other methods start from its moments, and take a start from larger ones only if it ends over 3 meV lower. Another magnetic order may be lower still.", "tests": "Our sums gave free electrons' exact conductance within 1% in one, two and three dimensions, but they can miscount at a node or a small gap, usually upwards, unless the mesh there is very fine. Several metals' bulk conductances are within about 1% of those that a second code, our DFT code, gave by another method, and CoSi's and CuAl2's within 3%. A finer mesh moved most tested bulks' by at most about 1%. In six wires, of Cu, Ru, Mo, NiAl, CoSi and NbAs, a cutoff of 600 eV, 5 Å more vacuum or denser k-points in the self-consistent run moved r²SCAN's conductance by at most 1.3%, its excess energy by 0.2% and its work function by 0.09 eV (2%). Two other settings matter more. ", "lab_check": "The conductance hasn't been checked against measurements. The work functions missed our check, on 24 clean faces of ten elements, in films of 1.5 nm or more, against Derry, Kern and Worth's recommended values (as arXiv:1902.07811 quotes them). On average r²SCAN's were 0.28 eV (5.9%) off, PBEsol's 0.20 eV (4.2%) and RPBE's 0.41 eV (8.7%), mostly too low, where our mark was 5%. Their changes between faces were 38 to 43% off, against a mark of 35%, though about 89% had the right sign.", "doubts": ["Some of these results are doubtful; see the notes after them."], "results": {"r²SCAN": {"ballistic_conductance_along": {"[100]": {"in_quanta_of_2e2_over_h": 0.0034, "per_area_of_the_cross_section_per_fOhm_m2": 0.0015, "the_bulk's_per_fOhm_m2": 0.669, "over_the_bulk's": 0.0022, "quanta_with_the_chemical_potential_shifted_by_eV": {"-0.2": 0.945, "-0.1": 0.0803, "+0.1": 0.0709, "+0.2": 0.88}, "conductivity_over_the_bulk's_if_all_states_had_one_lifetime": 0.0005}}, "gap_eV": 0.32, "density_of_states_at_the_chemical_potential_per_eV_and_atom_of_the_conductor": 0.0043, "the_bulk's_density_of_states": 0.356, "work_function_eV": 4.05, "excess_energy_eV_per_atom": 1.292, "excess_energy_per_nominal_surface_J_m2": 1.75, "moments_in_the_atoms'_spheres_muB": {"least": -0.05, "most": 1.28, "sum": 1.64}}, "PBEsol": {"lengths_scaled_by": 0.9958, "ballistic_conductance_along": {"[100]": {"in_quanta_of_2e2_over_h": 0.991, "per_area_of_the_cross_section_per_fOhm_m2": 0.441, "the_bulk's_per_fOhm_m2": 0.672, "over_the_bulk's": 0.656, "quanta_with_the_chemical_potential_shifted_by_eV": {"-0.2": 0.632, "-0.1": 1.18, "+0.1": 1.1, "+0.2": 1.66}, "percent_in_the_up_spin": 100, "conductivity_over_the_bulk's_if_all_states_had_one_lifetime": 0.237}}, "density_of_states_at_the_chemical_potential_per_eV_and_atom_of_the_conductor": 0.727, "the_bulk's_density_of_states": 0.38, "work_function_eV": 3.95, "excess_energy_eV_per_atom": 1.504, "excess_energy_per_nominal_surface_J_m2": 2.05, "moments_in_the_atoms'_spheres_muB": {"least": -0.02, "most": 1.07, "sum": 1.54}}, "RPBE": {"lengths_scaled_by": 1.0101, "ballistic_conductance_along": {"[100]": {"in_quanta_of_2e2_over_h": 0.659, "per_area_of_the_cross_section_per_fOhm_m2": 0.285, "the_bulk's_per_fOhm_m2": 0.661, "over_the_bulk's": 0.431, "quanta_with_the_chemical_potential_shifted_by_eV": {"-0.2": 0.564, "-0.1": 0.858, "+0.1": 1.18, "+0.2": 0.918}, "percent_in_the_up_spin": 100, "conductivity_over_the_bulk's_if_all_states_had_one_lifetime": 0.154}}, "density_of_states_at_the_chemical_potential_per_eV_and_atom_of_the_conductor": 0.455, "the_bulk's_density_of_states": 0.397, "work_function_eV": 3.85, "excess_energy_eV_per_atom": 1.157, "excess_energy_per_nominal_surface_J_m2": 1.54, "moments_in_the_atoms'_spheres_muB": {"least": -0.03, "most": 1.13, "sum": 1.59}}}, "agreement_on_the_conductance_per_area": {"[100]": {"range_across_methods_as_percent_of_their_mean": 181, "it_is": "below the bulk's in every method"}}, "inside_the_wire": {"about": "In r²SCAN.", "a_bond_joins_atoms_of_the_ideal_cut_within_A": 3.06, "percent_of_the_bulk's_bonds_lost": 50, "mean_change_in_a_bond's_length_percent": -0.9, "widest_distance_across_between_nuclei_A": 4.0, "percent_of_atoms_that_lost_a_bond": 100}, "structure_in_r²SCAN": {"repeat_A": [[4.7813, 0.0, 0.0]], "currents'_directions": {"[100]": [1.0, 0.0, 0.0]}, "atoms_A": [["Ti", 2.212, 3.127, 5.926], ["Si", -0.194, 4.491, 5.512], ["Si", 1.022, 4.617, 7.663], ["Si", 4.416, 2.784, 7.285], ["Si", -0.105, 2.193, 5.008], ["Ti", 3.406, 5.287, 7.576]], "their_moments_muB": [0.48, -0.03, -0.05, -0.02, -0.02, 1.28]}, "notes_on_the_results": {"doubts": ["In PBEsol and RPBE the structure from r²SCAN's first relaxation is over 10 meV lower than this one, and has a conductance that differs by over a tenth. So any agreement between the methods rests on this structure.", "An atom moved by 0.9 Å from the ideal cut, so this has partly rebuilt itself, and may no longer have the named faces or the crystal's packing.", "It has moments in r²SCAN, unlike the bulk in these runs. r²SCAN tends to overestimate a metal's moments, so they may be too large or spurious.", "In r²SCAN two starts ended in different states of the spins, and this is the lowest that we found.", "In r²SCAN it has a gap, so only thermal carriers conduct, and their number is very unsure, as these functionals usually underestimate gaps. The work function is then counted from within that gap.", "In RPBE the conductance changes by over half within 0.1 eV of the chemical potential, so a small error in the levels would move it much."]}, "run_times": ["r²SCAN relaxation of a bulk crystal, in VASP, 2 runs (6 atoms): 101 to 345 s each on 16 vCPUs (AMD EPYC).", "r²SCAN bands of a bulk crystal, in VASP (6 atoms): 865 s on 32 vCPUs (AMD EPYC).", "PBEsol relaxation of a bulk crystal, in VASP, 2 runs (6 atoms): 52 to 232 s each on 16 vCPUs (AMD EPYC).", "PBEsol bands of a bulk crystal, in VASP (6 atoms): 338 s on 32 vCPUs (Intel Xeon).", "RPBE relaxation of a bulk crystal, in VASP, 2 runs (6 atoms): 48 to 154 s each on 16 vCPUs (AMD EPYC).", "RPBE bands of a bulk crystal, in VASP (6 atoms): 447 s on 32 vCPUs (AMD EPYC).", "PBEsol relaxation of a wire, in VASP, 2 runs (6 atoms): 183 to 219 s each on 16 vCPUs (AMD EPYC).", "r²SCAN relaxation of a wire, in VASP, 2 runs (6 atoms): 87 to 206 s each on 16 vCPUs (AMD EPYC).", "r²SCAN single point of a wire, in VASP, 8 runs (6 atoms): 119 to 405 s each on 16 vCPUs (AMD EPYC, Intel Xeon).", "r²SCAN relaxation of a wire, in VASP, which ended unfinished (6 atoms): 781 s on 16 vCPUs (AMD EPYC).", "r²SCAN bands of a wire, in VASP, 2 runs (6 atoms): 712 to 984 s each on 16 vCPUs (AMD EPYC, Intel Xeon).", "r²SCAN single point of a bulk crystal, in VASP (6 atoms): 610 s on 16 vCPUs (AMD EPYC).", "PBEsol bands of a wire, in VASP, 3 runs (6 atoms): 383 to 652 s each on 16 vCPUs (AMD EPYC).", "PBEsol single point of a wire, in VASP, 2 runs (6 atoms): 46 to 74 s each on 16 vCPUs (AMD EPYC, Intel Xeon).", "PBEsol single point of a bulk crystal, in VASP (6 atoms): 148 s on 16 vCPUs (AMD EPYC).", "RPBE bands of a wire, in VASP, 3 runs (6 atoms): 299 to 928 s each on 16 vCPUs (AMD EPYC, Intel Xeon).", "RPBE single point of a wire, in VASP, 2 runs (6 atoms): 48 to 85 s each on 16 vCPUs (AMD EPYC).", "RPBE single point of a bulk crystal, in VASP (6 atoms): 197 s on 16 vCPUs (AMD EPYC).", "r²SCAN relaxation and then bands of a wire, in VASP (6 atoms): 6,482 s on 16 vCPUs (Intel Xeon)."]}